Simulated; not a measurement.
{"formula": "Ga2TaSbO8", "space_group": "Cmmm", "property": "Seebeck coefficient against doping and temperature", "of": {"carriers": "holes"}, "method": {"name": "Boltzmann equation at a constant relaxation time, on r²SCAN's bands with spin–orbit coupling", "program": "The DFT code and BoltzTraP2 26.3.1", "known_error": "In our only tests with gaps over 1 eV in r²SCAN, on three oxides and TiCoSb, whose gaps reach 2.2 eV, it fell short of all 14 measured coefficients, typically by a third."}, "notes": ["BoltzTraP2 interpolated the bands from 171 k-points that symmetry leaves distinct, and misses further points near the edges by about 1 meV.", "Each mass is that of one parabolic band with as many holes and the same conductivity or Seebeck coefficient.", "The values without an axis are for grains of all orientations side by side.", "While one sign of carrier conducts, the coefficient depends on how the relaxation time changes with energy, and not on its length. The second set of values has scattering in proportion to the density of states, which in doped crystals missed measurements by more, nearly always falling short, and sometimes had the wrong sign.", "Doping only moves the Fermi level in the static crystal's bands, which is crude at 10²¹ per cm³. Phonon drag and polarons are left out, and whether the crystal can be so doped or so heated isn't calculated.", "The remaining notes are on the crystal's structure and ground state.", "The gap in r²SCAN is typically 20 to 30% too narrow, by our tests."], "caution": "Some of these results are doubtful; see the notes after them.", "values": {"net_doping_per_cm3": [1e+18, 1e+19, 1e+20, 1e+21], "seebeck_coefficient_microvolt_per_K": {"300 K": [557, 360, 174, 55], "600 K": [652, 454, 261, 106], "900 K": [714, 516, 321, 150]}, "seebeck_coefficient_with_scattering_by_density_of_states_microvolt_per_K": {"300 K": [503, 308, 130, 26], "600 K": [594, 396, 205, 56], "900 K": [647, 449, 254, 83]}, "seebeck_coefficient_by_axis_microvolt_per_K": {"a": {"300 K": [559, 362, 178, 56], "600 K": [657, 459, 266, 110], "900 K": [723, 525, 330, 162]}, "b": {"300 K": [554, 357, 171, 48], "600 K": [644, 446, 253, 93], "900 K": [700, 501, 306, 132]}, "c": {"300 K": [557, 360, 174, 60], "600 K": [655, 457, 264, 113], "900 K": [716, 518, 323, 149]}}, "conductivity_over_relaxation_time_1e18_per_ohm_m_s": {"300 K": [0.017, 0.17, 1.6, 14], "600 K": [0.016, 0.16, 1.5, 14], "900 K": [0.014, 0.14, 1.4, 13]}, "conductivity_over_relaxation_time_by_axis_1e18_per_ohm_m_s": {"a": {"300 K": [0.018, 0.18, 1.8, 17], "600 K": [0.018, 0.17, 1.7, 16], "900 K": [0.017, 0.17, 1.7, 16]}, "b": {"300 K": [0.016, 0.16, 1.6, 12], "600 K": [0.014, 0.14, 1.4, 12], "900 K": [0.013, 0.13, 1.2, 11]}, "c": {"300 K": [0.016, 0.16, 1.5, 13], "600 K": [0.015, 0.15, 1.5, 14], "900 K": [0.014, 0.14, 1.4, 13]}}, "fermi_level_below_the_valence_band_top_eV": {"300 K": [-0.1, -0.04, 0.03, 0.2], "600 K": [-0.26, -0.14, -0.01, 0.18], "900 K": [-0.45, -0.27, -0.08, 0.15]}, "conductivity_mass_in_electron_masses": {"300 K": [1.7, 1.7, 1.7, 2.0], "600 K": [1.8, 1.8, 1.8, 2.0], "900 K": [2.0, 2.0, 2.0, 2.2]}, "seebeck_mass_in_electron_masses": {"300 K": [1.6, 1.6, 1.6, 1.9], "600 K": [1.7, 1.7, 1.7, 1.9], "900 K": [1.8, 1.8, 1.9, 2.0]}, "highest_power_factor_over_relaxation_time_1e10_W_per_m_K2_s": {"300 K": 5.2, "600 K": 16, "900 K": 29}, "doping_at_that_power_factor_per_cm3": {"300 K": 2e+20, "600 K": 1e+21, "900 K": 1e+21}, "seebeck_coefficient_at_that_power_factor_microvolt_per_K": {"300 K": 137, "600 K": 106, "900 K": 150}, "gap_of_these_bands_eV": 2.35}, "structure": {"cell": {"a": 6.42, "b": 6.611, "c": 6.118}, "sites": [["Ga", "4k", 0, 0, 0.2489], ["Ta", "2b", 0.5, 0, 0], ["Sb", "2c", 0.5, 0, 0.5], ["O", "4g", 0.1947, 0, 0], ["O", "4h", 0.195, 0, 0.5], ["O", "8n", 0, 0.3047, 0.2494]], "relaxed_in": "r²SCAN", "starting_structure": "a calculated one from the Alexandria database"}, "ground_state": {"method": "r²SCAN", "program": "dft", "energy_above_hull_meV_per_atom": 43, "magnetic_order": "none"}, "notes_on_the_results": {"notes": ["The bands have a gap of 2.35 eV, against a gap of 2.35 eV without spin–orbit coupling.", "Within 0.3 eV of their top, the valence bands have maxima at Γ (one valley).", "The highest power factor is sought among the dopings of 10¹⁷ to 10²¹ per cm³ that give the coefficient the carriers' own sign, and leave the Fermi level within 0.5 eV of the gap. At 600 and 900 K it is still rising at one of those limits."]}, "run_times": {"this_property": ["r²SCAN+SOC single point with band energies, 3 runs (12 atoms, 72 k-points): from 4 s (bands at 30 k-points) to 12 s (bands at 111 k-points) on 16 vCPUs (AMD EPYC), summing to 24 s.", "BoltzTraP2, band interpolation and Boltzmann transport (12 atoms, 7 bands, 171 irreducible k-points): 8 s on 4 vCPUs (AMD EPYC).", "BoltzTraP2, band interpolation and search for valleys (12 atoms, 7 bands, 171 irreducible k-points): 4 s on 4 vCPUs (AMD EPYC).", "Together these used 7.2 vCPU-minutes."]}}